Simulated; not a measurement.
{"material": "Zr2Rh", "space_group": "I4/mcm (140)", "method": "Plane-wave PAW DFT in our DFT code, on a perfect, fully ordered crystal, which may really be disordered, or stable only at another pressure or temperature. The main method, r²SCAN, relaxed it at 0 K within its space group, and searched its primitive cell for a lower electronic or magnetic state. Its Fermi surface is in r²SCAN, PBEsol, LAK (the meta-GGA of Lebeda, Aschebrock and Kümmel), HSE06 and r²SCAN with spin–orbit coupling, all from that structure and any moments, with no further search. Spin–orbit coupling is left out unless it's named. The interpolated bands were cut into sheets at a row of energies, for a thermal mean at 295 K, and Chambers's formula was summed over the electrons' semiclassical orbits on them, without magnetic breakdown. Except in any section on phonons, the scattering isn't calculated. Every state is assumed to have either the same mean free path λ or the same relaxation time, whose size then cancels from the weak-field Hall coefficient. In r²SCAN, PBEsol, LAK, HSE06 and r²SCAN with spin–orbit coupling the sheets are the program's coarser ones, since the run with the usual ones failed. The Hall tensors for assumed scattering in r²SCAN, PBEsol, LAK, HSE06 and r²SCAN with spin–orbit coupling, at 295 K, and any bands' parts of them, come instead from further runs, in which our own code summed the weak-field limit of Chambers's formula over the sheets' triangles, with no orbits. Those sheets were cut at the usual accuracy, though in r²SCAN, LAK and HSE06 without the program's optional refinement.", "definitions": "The Hall tensor R is that of E = (R B) × J, and is negative for electrons. Its mean is a third of its trace. The Hall density is 1/|eR|, from that mean, and counts the carriers only for a single round pocket. ρλ is the resistivity times an equal path, and its mean is that of the mean conductivity. The Hall mobility is the size of the mean R over the mean resistivity, so in an anisotropic metal it mixes directions. It's left out where the anisotropy is extreme, or puts it above the mobility for every choice of axes. The ballistic conductance is per area of the named plane. x lies along a, y in the plane of a and b, and z at right angles to both.", "tests": "Our tests, as shares of a Hall tensor's largest component (or of 0.5e-10 m³/C, if that is more), for assumed scattering: in the main method, finer meshes and sheets moved about 4,000 metals' tensors at 0 K by a median 0.3%, about one in 100 by over 10%, and the worst by 56%. Our own sum over the triangles stands in for the orbits where the usual sheets failed, where ρλ differs over tenfold between directions, or where the tensors at 0 and 295 K lie very far apart. In PBEsol, VASP with BoltzTraP2 repeated 131 cells of up to 8 atoms within a median 2.5% for equal paths and 5% for equal times, though a tenth were over about 20% off, and the worst 73%. The finer settings moved the mean transverse magnetoresistance at 100 T nm by a median 0.3% of itself and up to 20%, where it's over 0.001%. HSE06's k-mesh is twice as coarse as the others', and neither it nor the phonons' meshes were tested.", "lab_check": "Our Hall coefficients missed their lab check, which was fixed beforehand for equal paths. In 15 nonmagnetic compounds at room temperature, two of them silicides and none an aluminide, the main method's differed from the measured ones by a median 59%, with one sign wrong, and 5 of 14 elements' signs were wrong too. For equal times the compounds' differed by 57%, with no sign wrong. With the phonons' own scattering they differed by 39%, with no sign wrong, in the 14 that gave a value. Most of the measurements are of films or were read off figures, and three doubtful ones were left out. Other studies of three of our worst misses, which we looked for only afterwards, differ from those used by up to tenfold and lie nearer to ours, so these figures may overstate our errors up to twofold.", "series": ["The Rh–Zr system: Hall coefficients", "Crystals in I4/mcm with 2 Rh and 4 X in the primitive cell: Hall coefficients", "Crystals in I4/mcm with 4 Zr and 2 X in the primitive cell: Hall coefficients"], "doubts": ["Some of these results are doubtful; see the notes after them."], "with_the_phonons'_scattering": {"method": "The linearised Boltzmann equation was solved at 295 K, at each functional's own 0 K lattice and without spin–orbit coupling, with harmonic phonons and their couplings from density-functional perturbation theory. It leaves out thermal expansion, anharmonicity, defects and all other scattering. The mean free path is ρλ over the resistivity, averaged over three axes.", "no_result": {"r²SCAN": "Its harmonic phonons have imaginary modes, of up to 8.6i meV, beside which the scattering has no converged value."}}, "Hall_coefficient_at_295_K_for_assumed_scattering_1e-10_m3_C": {"r²SCAN": {"equal_mean_free_paths": {"field along a": 1.2, "field along c": -1.24, "mean": 0.388}, "equal_relaxation_times": {"field along a": 1.65, "field along c": -2.62, "mean": 0.227}}, "PBEsol": {"equal_mean_free_paths": {"field along a": 1.38, "field along c": -2.12, "mean": 0.214}, "equal_relaxation_times": {"field along a": 1.48, "field along c": -3.83, "mean": -0.293}}, "LAK": {"equal_mean_free_paths": {"field along a": 1.3, "field along c": -0.437, "mean": 0.721}, "equal_relaxation_times": {"field along a": 1.78, "field along c": -1.55, "mean": 0.666}}, "HSE06": {"equal_mean_free_paths": {"field along a": 0.908, "field along c": -0.412, "mean": 0.468}, "equal_relaxation_times": {"field along a": 1.76, "field along c": -1.59, "mean": 0.642}}, "r²SCAN with spin–orbit coupling": {"equal_mean_free_paths": {"field along a": 1.18, "field along c": -1.4, "mean": 0.321}, "equal_relaxation_times": {"field along a": 1.7, "field along c": -2.59, "mean": 0.267}}}, "its_mean_for_equal_paths": {"sign": "All 5 methods with a value have it positive, though they share that assumption.", "range_across_methods_1e-10_m3_C": 0.507, "as_percent_of_their_mean_size": 120.0, "equal_times_give_the_opposite_sign_in": ["PBEsol"]}, "from_that_mean": {"r²SCAN": {"sign": "as of holes", "Hall_density_1e22_per_cm3": 16.1, "Hall_density_per_atom": 3.19, "Hall_mobility_for_each_nm_of_path_cm2_V_s": 0.359}, "LAK": {"sign": "as of holes", "Hall_density_1e22_per_cm3": 8.66, "Hall_density_per_atom": 1.72, "Hall_mobility_for_each_nm_of_path_cm2_V_s": 0.659}, "HSE06": {"sign": "as of holes", "Hall_density_1e22_per_cm3": 13.3, "Hall_density_per_atom": 2.65, "Hall_mobility_for_each_nm_of_path_cm2_V_s": 0.413}, "r²SCAN with spin–orbit coupling": {"sign": "as of holes", "Hall_density_1e22_per_cm3": 19.4, "Hall_density_per_atom": 3.86, "Hall_mobility_for_each_nm_of_path_cm2_V_s": 0.287}}, "by_band_in_r²SCAN_for_equal_paths": {"about": "The bands near the Fermi level, upwards in energy, but for those with next to no part. Two that a screw axis sticks together on a face of the zone count as one.", "bands": [{"percent_of_the_conductivity": 5.4, "part_of_the_mean_Hall_coefficient_1e-10_m3_C": 0.667}, {"percent_of_the_conductivity": 48.0, "part_of_the_mean_Hall_coefficient_1e-10_m3_C": 1.73}, {"percent_of_the_conductivity": 44.1, "part_of_the_mean_Hall_coefficient_1e-10_m3_C": -1.74}, {"percent_of_the_conductivity": 2.5, "part_of_the_mean_Hall_coefficient_1e-10_m3_C": -0.275}]}, "magnetoresistance": {"about": "The rise of the resistivity in a field, in % and to no finer than 0.001, for equal paths. It depends only on the field times the path. A mean is over fields and currents along x, y and z. These values have no lab check.", "transverse_mean": {"r²SCAN": {"100 T nm": 2.1, "1000 T nm": 57.0}, "PBEsol": {"100 T nm": 2.4, "1000 T nm": 61.0}, "LAK": {"100 T nm": 2.0, "1000 T nm": 54.0}, "HSE06": {"100 T nm": 1.8, "1000 T nm": 51.0}, "r²SCAN with spin–orbit coupling": {"100 T nm": 2.0, "1000 T nm": 57.0}}, "longitudinal_mean": {"r²SCAN": {"100 T nm": 1.1, "1000 T nm": 22.0}, "PBEsol": {"100 T nm": 1.2, "1000 T nm": 24.0}, "LAK": {"100 T nm": 0.94, "1000 T nm": 19.0}, "HSE06": {"100 T nm": 0.85, "1000 T nm": 17.0}, "r²SCAN with spin–orbit coupling": {"100 T nm": 0.95, "1000 T nm": 22.0}}, "in_r²SCAN_at_100_T_nm": {"field along x": {"current along x": 1.0, "current along y": 2.0, "current along z": 2.4}, "field along y": {"current along x": 2.0, "current along y": 1.0, "current along z": 2.4}, "field along z": {"current along x": 2.0, "current along y": 2.0, "current along z": 1.2}}}, "Fermi_surface": {"r²SCAN": {"rho_lambda_1e-16_ohm_m2": {"along a": 10.3, "along c": 12.2, "mean": 10.8}, "mean_speed_1e5_m_s": 2.92, "ballistic_conductance_1e15_S_m2": {"(001)": 0.616, "(100)": 0.707, "(110)": 0.698, "(101)": 0.681, "(111)": 0.699}}, "PBEsol": {"rho_lambda_1e-16_ohm_m2": {"along a": 10.5, "along c": 11.5, "mean": 10.8}, "mean_speed_1e5_m_s": 2.75, "ballistic_conductance_1e15_S_m2": {"(001)": 0.631, "(100)": 0.692, "(110)": 0.69, "(101)": 0.691, "(111)": 0.704}}, "LAK": {"rho_lambda_1e-16_ohm_m2": {"along a": 10.1, "along c": 13.2, "mean": 10.9}, "mean_speed_1e5_m_s": 2.97, "ballistic_conductance_1e15_S_m2": {"(001)": 0.589, "(100)": 0.718, "(110)": 0.7, "(101)": 0.664, "(111)": 0.687}}, "HSE06": {"rho_lambda_1e-16_ohm_m2": {"along a": 10.6, "along c": 13.3, "mean": 11.3}, "mean_speed_1e5_m_s": 3.44, "ballistic_conductance_1e15_S_m2": {"(001)": 0.576, "(100)": 0.689, "(110)": 0.666, "(101)": 0.645, "(111)": 0.666}}, "r²SCAN with spin–orbit coupling": {"rho_lambda_1e-16_ohm_m2": {"along a": 10.7, "along c": 12.4, "mean": 11.2}, "mean_speed_1e5_m_s": 2.82, "ballistic_conductance_1e15_S_m2": {"(001)": 0.604, "(100)": 0.68, "(110)": 0.674, "(101)": 0.66, "(111)": 0.677}}}, "at_0_K": {"Hall_coefficient_1e-10_m3_C": {"r²SCAN": {"equal_mean_free_paths": {"field along a": 1.09, "field along c": -1.22, "mean": 0.321}, "equal_relaxation_times": {"field along a": 1.53, "field along c": -2.48, "mean": 0.194}}}, "largest_change_of_a_component_with_finer_meshes_and_sheets_in_r²SCAN": {"equal_mean_free_paths": {"1e-10_m3_C": 0.004, "percent_of_the_largest_component": 0.3}, "equal_relaxation_times": {"1e-10_m3_C": 0.005, "percent_of_the_largest_component": 0.2}}}, "second_code": {"method": "VASP 6.6.1's PBEsol bands on the same structure, interpolated by BoltzTraP2 and summed at 295 K by our own code. That interpolation converges slowly where bands cross, so its values on a coarser mesh are given too.", "Hall_coefficient_1e-10_m3_C_from_3720_distinct_k_points": {"equal_mean_free_paths": {"field along a": 1.27, "field along c": -2.07, "mean": 0.16}, "equal_relaxation_times": {"field along a": 1.5, "field along c": -3.73, "mean": -0.247}}, "Hall_coefficient_1e-10_m3_C_from_1650_distinct_k_points": {"equal_mean_free_paths": {"field along a": 1.25, "field along c": -2.11, "mean": 0.132}, "equal_relaxation_times": {"field along a": 1.48, "field along c": -3.61, "mean": -0.22}}, "largest_difference_from_dft's_PBEsol_as_percent_of_its_largest_component": {"equal_mean_free_paths": 5.1, "equal_relaxation_times": 2.5}}, "copper_calculated_likewise": {"Hall_coefficient_at_295_K_1e-10_m3_C": {"with_the_phonons'_scattering": {"r²SCAN": -0.399, "PBEsol": -0.389, "RPBE": -0.477}, "equal_mean_free_paths": {"r²SCAN": -0.357, "PBEsol": -0.358, "LAK": -0.35, "HSE06": -0.375}, "equal_relaxation_times": {"r²SCAN": -0.452, "PBEsol": -0.453, "LAK": -0.444, "HSE06": -0.472}}, "transverse_magnetoresistance_at_100_T_nm_percent": {"r²SCAN": 0.027, "PBEsol": 0.027, "LAK": 0.027, "HSE06": 0.028}}, "structure_in_r²SCAN": {"conventional_cell": {"lengths_A": [6.4921, 6.4921, 5.6566], "angles_deg": [90.0, 90.0, 90.0]}, "primitive_vectors_A": [[-3.2461, 3.2461, 2.8283], [3.2461, -3.2461, 2.8283], [3.2461, 3.2461, -2.8283]], "fractional_sites": [["Zr", 0.667, 0.167, 0.8339], ["Zr", 0.333, 0.833, 0.1661], ["Zr", 0.167, 0.333, 0.5], ["Zr", 0.833, 0.667, 0.5], ["Rh", 0.25, 0.25, 0.0], ["Rh", 0.75, 0.75, 0.0]]}, "notes_on_the_results": {"doubts": ["In HSE06 the program warned of a possible lower state, with a gap or unpaired spins, though true metals can get that warning too. None was searched for.", "Its lattice has imaginary harmonic phonons at 295 K in r²SCAN, of up to 8.6i meV. Whether the real crystal keeps this structure wasn't calculated.", "In r²SCAN its bands' parts of the mean Hall coefficient for equal paths nearly cancel, so unequal scattering could change even its sign."]}, "run_times": ["r²SCAN relaxation of the crystal, with a search for lower electronic states, in our DFT code (6 atoms): 480 s on 32 vCPUs (AMD EPYC 9755).", "r²SCAN Fermi sheets at 295 K, with their orbits in a magnetic field, in our DFT code, in which at least one calculation stopped for want of memory: 29 s on 16 vCPUs (AMD EPYC).", "r²SCAN Fermi sheets at 295 K, with their orbits in a magnetic field, in our DFT code (6 atoms): 53 s on 16 vCPUs (AMD EPYC).", "r²SCAN Fermi sheets at 0 K, with their orbits in a magnetic field, in our DFT code, 2 runs (6 atoms): 63 to 88 s each on 16 vCPUs (AMD EPYC 9755, Intel Xeon).", "PBEsol Fermi sheets at 295 K, with their orbits in a magnetic field, in our DFT code, in which at least one calculation stopped for want of memory: 51 s on 16 vCPUs (AMD EPYC).", "PBEsol Fermi sheets at 295 K, with their orbits in a magnetic field, in our DFT code (6 atoms): 63 s on 16 vCPUs (AMD EPYC 9755).", "LAK Fermi sheets at 295 K, with their orbits in a magnetic field, in our DFT code, in which at least one calculation stopped for want of memory: 32 s on 16 vCPUs (AMD EPYC).", "LAK Fermi sheets at 295 K, with their orbits in a magnetic field, in our DFT code (6 atoms): 42 s on 16 vCPUs (AMD EPYC).", "HSE06 Fermi sheets at 295 K, with their orbits in a magnetic field, in our DFT code, in which at least one calculation stopped for want of memory: 146 s on 16 vCPUs (Intel Xeon).", "HSE06 Fermi sheets at 295 K, with their orbits in a magnetic field, in our DFT code (6 atoms): 37 s on 16 vCPUs (AMD EPYC).", "r²SCAN with spin–orbit coupling Fermi sheets at 295 K, with their orbits in a magnetic field, in our DFT code, in which at least one calculation stopped for want of memory: 305 s on 16 vCPUs (Intel Xeon).", "r²SCAN with spin–orbit coupling Fermi sheets at 295 K, with their orbits in a magnetic field, in our DFT code (6 atoms): 44 s on 16 vCPUs (AMD EPYC).", "r²SCAN phonons and their Hall coefficient, in our DFT code (6 atoms): 1,494 s on 32 vCPUs (AMD EPYC).", "r²SCAN Fermi sheets at 295 K, for the sum over their triangles, in our DFT code (6 atoms): 37 s on 16 vCPUs (AMD EPYC).", "PBEsol Fermi sheets at 295 K, for the sum over their triangles, in our DFT code, 2 runs (6 atoms): 27 to 112 s each on 16 vCPUs (AMD EPYC).", "LAK Fermi sheets at 295 K, for the sum over their triangles, in our DFT code (6 atoms): 97 s on 16 vCPUs (Intel Xeon).", "HSE06 Fermi sheets at 295 K, for the sum over their triangles, in our DFT code (6 atoms): 49 s on 16 vCPUs (AMD EPYC).", "r²SCAN with spin–orbit coupling Fermi sheets at 295 K, for the sum over their triangles, in our DFT code, 2 runs (6 atoms): 58 to 587 s each on 16 vCPUs (AMD EPYC, Intel Xeon)."]}